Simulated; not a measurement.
{"fragment": "CH3CHCHC", "formula": "C4H5", "face": "C54-TiSi₂(131)", "about": "Part of a network of reactions for the thermal atomic layer deposition of TiSi2 on itself. The slab was cut from the crystal at rev-vdW-DF2's lattice (a = 4.805, b = 8.267, c = 8.541 Å), and is 7.5 Å thick, with its lowest 50% of atoms held and Si and Ti outermost. In rev-vdW-DF2 its surface energy is 10% above that of the lowest face that was tried, (111), at chemical potentials midway between those of the film's equilibria with its two neighbouring solids. In rev-vdW-DF2's tests of this slab with Cl, CO and an adatom, a finer k-mesh than the energies' moved an energy of adsorption by up to 0.01 eV (0.8%), a wider cell (where the site was the same) by 0.008 eV (0.5%), and more held layers by 0.01 eV (0.7%), where the percentages are of those energies' mean size. By rev-vdW-DF2's static energies this ending would take up more Si even at the film's Si-poor limit, so a lone fragment here binds to a face that would probably be partly covered. The film is taken to be this form of the crystal, though it may grow in another, or be amorphous.", "method": "Plane-wave PAW DFT. rev-vdW-DF2 made the structures and vibrations, from starts that learned potentials proposed, and r²SCAN+rVV10, optB88-vdW and RPBE are single points on those structures. optB88-vdW is close kin to rev-vdW-DF2, so their agreement shows little, and RPBE has no dispersion, so it binds large fragments too weakly. A star marks what is adsorbed. Each fragment is alone in its cell on a clean face, where a film that grows is crowded and rough. Energies are electronic, with no zero-point energy unless they say so. The slab is Ti24Si48, with its lowest 36 atoms held, in a cell of 1.11 nm² by 25 Å, with a dipole correction. Its k-mesh is 2×2 shifted for structures and 3×3 shifted for energies, which are extrapolated from a Gaussian smearing of 0.2 eV. Each energy had a search for lower electronic states. rev-vdW-DF2's also tested for a magnet, and the other methods have spin only where it found one. Free molecules and solids were relaxed in rev-vdW-DF2 too, in cells and meshes of their own, and each method has one cutoff for them and the slab. Atoms count as bonded within 1.22 times the sum of their covalent radii plus 0.1 Å, and hollows of different stacking aren't told apart. Wavenumbers are with the slab held still, so by the reduced mass the stretch of a bond to one of its atoms is too low, by up to about half where that atom is much the lighter.", "search": "The learned potential PET-MAD relaxed 112 starts, which were made by docking it at random sites. It then tried 64 changes to the lowest. Another learned potential relaxed 144 more starts. DFT relaxed 5 of the proposed structures.", "known_errors": ["Against 9 binding energies of H, O and small molecules on Ru, Rh and Ir, derived from measurements, the mean absolute error was 0.33 eV (29% of the mean size) in rev-vdW-DF2, 0.49 (43%) in r²SCAN+rVV10, 0.33 (29%) in optB88-vdW and 0.29 (25%) in RPBE. In rev-vdW-DF2, all of them were too strong. RPBE's error is mostly that of NH₃ and two alkanes, which it binds too weakly or not at all. In rev-vdW-DF2, 7 differences between them of over 0.2 eV (0.61 on average) were 25% off, and 100% had the right sign. So rev-vdW-DF2 missed our pass mark (0.2 eV and 25%, with differences under 50% off and 85% right in sign). Trends between faces are barely tested. No measured case had a halogen, a precursor or a large ligand, or was on Mo or a compound.", "A random 75 early fragments were searched again, about three times as hard and from another seed. In rev-vdW-DF2 that found a state over 0.1 eV lower (3% of a mean formation energy) in 6 of them, by at most 0.8 eV. The larger ones among them had had about 50 to 65 starts on PET-MAD, where later ones have 112."], "first_starts_that_became_something_else_on_PET-MAD": {"cyclo[CCH(CH3)CH]*": 2}, "formation_energy_eV": {"reaction": "4 CH4(g) → CH3CHCHC* + 5.5 H2(g)", "rev-vdW-DF2": 2.88, "r²SCAN+rVV10": 3.37, "optB88-vdW": 2.88, "RPBE": 4.39, "range": "1.51 eV, 45% of their mean size (0.49 eV without RPBE)", "signs": "agree"}, "in_rev-vdW-DF2": {"bonded": "C to 2 Si and 1 Ti; C to 1 Ti (×2); C to 2 Ti; H to 1 Ti", "bonds_to_the_slab_Å": {"C1–Si(s)": [1.89, 1.91], "C1–Ti(s)": [2.23], "C2–Ti(s)": [2.28], "C4–Ti(s)": [2.42, 2.55], "C6–Ti(s)": [2.58], "H8–Ti(s)": [2.06]}, "own_bonds_Å": {"C1–C2": 1.41, "C2–H3": 1.1, "C2–C4": 1.46, "C4–H5": 1.1, "C4–C6": 1.51, "C6–H7": 1.1, "C6–H8": 1.14, "C6–H9": 1.1}, "bader_charge_e": -1.94, "bader_charges_e": {"C1": -1.53, "C2": -0.13, "H3": 0.03, "C4": -0.29, "H5": 0.01, "C6": -0.03, "H7": 0.04, "H8": -0.07, "H9": 0.04}, "work_function_eV": {"clean": 4.38, "with_it": 4.02}, "d_band_centre_of_the_bonded_atoms_when_clean_eV": 1.09, "largest_move_of_a_slab_atom_Å": 0.22, "wavenumbers_cm-1": "120 183 209 256 286 366 416 512 520 683 771 836 904 1031 1067 1124 1202 1261 1355 1379 1386 1517 2518 2923 2955 2996 3017", "poses_and_their_eV_above_it_on_the_structures_mesh": [["C to 2 Si and 1 Ti; C to 1 Ti (×2); C to 2 Ti; H to 1 Ti", 0.0], ["C to 1 Si and 2 Ti; C to 1 Ti (×2)", 0.13], ["C to 1 Si and 2 Ti; C to 1 Ti (×2)", 0.23], ["C to 2 Si and 2 Ti; C to 1 Ti (×2)", 0.31], ["C to 2 Si and 1 Ti; C to 1 Ti (×2)", 0.37]], "structure_Å": "C1 0.00 0.00 1.10; C2 0.48 1.16 1.74; H3 1.46 1.17 2.23; C4 -0.27 2.41 1.70; H5 -1.36 2.28 1.79; C6 0.26 3.62 2.45; H7 -0.39 3.86 3.30; H8 0.32 4.61 1.88; H9 1.29 3.47 2.78; Ti(s) 0.52 1.44 -0.53; Si(s) 1.06 -1.28 0.17; Si(s) -1.63 -0.07 0.14; Ti(s) -0.32 4.13 -0.01"}, "run_times": ["a search for a fragment's poses with the learned potential PET-MAD (81 atoms): 380 s on 16 vCPUs (Intel Xeon).", "relaxations with a learned potential, and not DFT (81 atoms): 17 s on one shared H100.", "rev-vdW-DF2 relaxation of a slab, 6 runs (72 to 81 atoms): 31 to 335 s each on 16 vCPUs (AMD EPYC, Intel Xeon).", "rev-vdW-DF2 single point on a slab, with a search for lower electronic states, 3 runs (72 to 81 atoms): 14 to 344 s each on 16 vCPUs (AMD EPYC, Intel Xeon).", "r²SCAN+rVV10 single point on a slab, with a search for lower electronic states, 2 runs (72 to 81 atoms): 104 to 193 s each on 16 vCPUs (AMD EPYC, Intel Xeon).", "optB88-vdW single point on a slab, with a search for lower electronic states, 2 runs (72 to 81 atoms): 31 to 54 s each on 16 vCPUs (AMD EPYC, Intel Xeon).", "RPBE single point on a slab, with a search for lower electronic states, 2 runs (72 to 81 atoms): 40 to 73 s each on 16 vCPUs (Intel Xeon).", "rev-vdW-DF2 force constants of an adsorbate by finite differences in the DFT code, 2 runs (81 atoms): 337 to 434 s each on 16 vCPUs (AMD EPYC, Intel Xeon)."]}